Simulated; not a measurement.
{"material": "amorphous Ge₄₂P₈Se₃₁Te₁₉", "family": "selector and phase-change alloys", "design": {"base": "Ge", "second": "Se", "second_percent": 31, "third": "P", "third_percent": 8, "fourth": "Te", "fourth_percent": 19}, "nominal_atomic_percent": {"Ge": 42.0, "P": 8.0, "Se": 31.0, "Te": 19.0}, "method": "One cell of this glass, which learned potentials quenched from the melt and DFT then relaxed. One cell's values scatter about the glass's. The melts were cooled under a load, which was chosen to bring six trial glasses near their measured densities. So fast a quench leaves more disorder than a real glass has, and the composition may really crystallise or unmix. VASP then calculated the cells in r²SCAN+rVV10 at one k-point, without spin. A cell counts as relaxed if no force is over 0.15 eV/Å. A learned potential proposes how the ions follow a strain or a field, and directions in which it slides are pinned. That can leave one cell's modulus a fifth too high. The moduli are Voigt's averages, an upper bound. Neighbours are counted within 0.4 Å of the sum of their covalent radii but not across four-membered rings, and their means are over the atoms. The mean bond length averages each kind of bond's median. The formation energy is from the elements' crystals and molecules, whose runs had their own cutoff and k-meshes, with no correction. The electrons' responses are plain r²SCAN's. The spectrum is of independent electrons on a finer mesh, with the empty bands raised by HSE06's shift. Tauc's line is fitted where α is 100,000 to 400,000 per cm. The index is at 1550 nm, from that spectrum alone. The index leaves out the defects' absorption, below the Tauc gap or under 0.25 eV in r²SCAN. A nearly gapless cell's index can be a fifth from the others'.", "check_against_measurements": {"summary": "Against measurements on chalcogenide films and glasses, this method's mean error, and its root-mean-square error in a change, were: density 3% low and 4% (32 cases, and 1 with no value); Young's modulus 14% low and 20% (32 cases); index 7% high and 11% (18 cases); dielectric constant κ 4% high and 24% (8 cases, and 2 with no value); Tauc gap 22% low and 29% (27 cases). Over amorphous materials of all sorts, they were 1% high and 2% for 50 bond lengths, and 1% high and 13% for 53 coordination numbers. Between like materials the Tauc gap did no better than predicting no change. There were too few cases to judge dielectric constant κ. No formation energy or thermal conductivity was compared.", "properties": {"density": {"bar": "met", "least_change_taken_as_resolved": "10%"}, "Young's modulus": {"bar": "missed, with an error in a change of 20%, against a bar of 13% and 44% for predicting no change", "least_change_taken_as_resolved": "22%"}, "refractive index": {"bar": "missed, with an error in a change of 11%, against a bar of 3.5% and 22% for predicting no change", "least_change_taken_as_resolved": "13%"}, "mean bond length": {"bar": "missed, with an error in a change of 2.7% among films, against a bar of 2% and 22% for predicting no change", "least_change_taken_as_resolved": "4%"}, "mean coordination number": {"bar": "missed, with an error in a change of 13% (15% among films), against a bar of 10% and 69% for predicting no change", "least_change_taken_as_resolved": "17%"}}, "failed": {"Tauc gap, between like materials": "an error in a change of 29%, against a bar of 9% and 24% for predicting no change"}}, "atoms_in_the_cell": {"Ge": 42, "P": 8, "Se": 31, "Te": 19}, "density_g_per_cm3": 4.748, "youngs_modulus_gpa": 26.75, "mean_coordination": 2.98, "mean_bond_length_angstrom": 2.497, "formation_energy_ev_per_atom": -0.04, "static_dielectric_constant": 19.075, "refractive_index": 3.988, "tauc_gap_ev": 0.493, "bulk_modulus_gpa": 19.572, "shear_modulus_gpa": 10.513, "electronic_dielectric_constant": 12.285, "hse06_gap_between_levels_at_gamma_ev": 0.703, "failures": [], "structure_from_the_learned_potential": {"cubic_cell_side_angstrom": 14.078, "positions_angstrom": {"Ge": [[8.844, 4.896, 7.515], [12.126, 7.575, 2.119], [1.258, 8.974, 10.232], [6.239, 9.315, 11.098], [0.525, 13.144, 9.695], [11.797, 4.026, 3.991], [6.612, 0.627, 10.937], [7.999, 9.492, 5.799], [7.952, 12.731, 7.025], [0.05, 10.644, 7.27], [4.893, 7.065, 0.694], [8.958, 6.676, 10.538], [4.413, 7.888, 12.395], [12.089, 3.728, 13.855], [5.79, 11.572, 9.925], [5.722, 11.061, 3.534], [6.652, 3.326, 14.028], [2.029, 9.435, 0.807], [11.679, 0.042, 5.847], [1.499, 7.298, 6.869], [0.954, 1.48, 6.939], [12.573, 9.698, 13.293], [1.959, 3.55, 4.883], [1.108, 1.873, 1.461], [9.816, 11.977, 11.859], [5.456, 4.091, 6.289], [5.654, 4.905, 10.498], [12.156, 10.46, 4.107], [0.747, 6.78, 11.499], [12.95, 13.979, 13.048], [9.402, 2.84, 6.273], [10.946, 6.474, 5.045], [9.009, 7.906, 14.038], [13.81, 10.586, 11.418], [11.183, 4.85, 11.74], [3.473, 12.664, 2.043], [4.053, 9.665, 6.653], [11.908, 1.625, 2.761], [12.168, 12.796, 9.232], [7.0, 2.227, 8.99], [8.888, 4.405, 13.494], [7.732, 6.106, 3.102]], "P": [[0.671, 12.651, 11.939], [13.925, 8.458, 0.718], [7.684, 1.307, 6.833], [11.514, 5.15, 1.774], [8.111, 4.396, 9.656], [9.443, 5.699, 1.333], [10.627, 12.725, 7.368], [9.104, 7.852, 4.248]], "Se": [[2.873, 1.447, 5.512], [10.606, 13.868, 3.782], [0.417, 3.79, 6.662], [5.257, 11.319, 1.219], [7.969, 11.44, 4.156], [10.761, 1.886, 0.592], [6.258, 2.036, 5.232], [11.432, 0.21, 10.95], [3.122, 7.835, 2.14], [5.418, 2.794, 11.953], [3.165, 6.006, 11.539], [6.96, 5.907, 6.489], [6.832, 8.055, 1.697], [1.213, 1.298, 9.284], [13.781, 0.153, 2.171], [2.951, 9.773, 12.701], [7.503, 8.282, 9.373], [12.878, 7.989, 4.457], [0.35, 6.443, 13.928], [11.494, 2.083, 7.026], [14.007, 13.709, 5.814], [13.798, 8.36, 8.355], [4.188, 12.694, 4.347], [1.898, 11.519, 8.685], [9.355, 3.421, 4.009], [7.973, 12.613, 9.595], [7.535, 6.363, 12.58], [0.96, 3.891, 2.758], [4.69, 13.283, 11.208], [1.398, 11.519, 1.744], [11.652, 10.666, 10.166]], "Te": [[13.59, 4.766, 10.396], [5.448, 8.697, 4.665], [0.454, 2.852, 13.225], [7.749, 10.313, 12.953], [11.396, 11.781, 0.206], [10.833, 10.356, 6.512], [4.507, 3.171, 8.564], [9.982, 2.834, 10.239], [10.078, 9.449, 2.518], [8.49, 0.482, 12.83], [3.523, 1.002, 1.036], [3.739, 5.41, 4.906], [5.059, 12.019, 7.374], [11.195, 7.77, 12.15], [4.715, 4.508, 1.257], [10.742, 6.601, 7.734], [3.702, 7.916, 8.492], [6.883, 0.881, 0.943], [1.795, 9.68, 5.353]]}}, "structure_relaxed_by_dft": {"cubic_cell_side_angstrom": 14.191, "positions_angstrom": {"Ge": [[8.915, 4.723, 7.61], [12.322, 7.561, 2.044], [1.255, 9.175, 10.301], [6.38, 9.477, 11.029], [0.453, 13.07, 9.886], [11.752, 3.991, 4.129], [6.458, 0.708, 11.092], [8.019, 9.774, 5.776], [7.92, 12.556, 7.038], [14.173, 10.689, 7.469], [5.079, 7.359, 0.542], [8.801, 6.74, 10.646], [4.63, 8.172, 12.372], [12.187, 3.893, 0.068], [5.79, 11.716, 9.896], [5.832, 11.247, 3.399], [6.646, 3.463, 14.174], [2.148, 9.707, 0.487], [11.682, 14.151, 5.973], [1.471, 7.494, 6.903], [0.903, 1.381, 7.141], [12.445, 9.553, 13.566], [1.909, 3.505, 5.12], [1.067, 1.884, 1.666], [9.925, 12.093, 11.87], [5.527, 4.001, 6.359], [5.79, 4.802, 10.543], [12.419, 10.347, 4.134], [1.029, 7.023, 11.816], [12.83, 14.02, 12.963], [9.28, 2.626, 6.344], [10.949, 6.508, 4.978], [9.202, 7.853, 14.161], [13.72, 10.458, 11.667], [11.899, 4.945, 11.947], [3.605, 12.878, 1.897], [4.029, 9.879, 6.54], [11.949, 1.647, 2.842], [12.246, 12.734, 9.232], [7.323, 1.956, 9.032], [8.937, 4.359, 13.611], [7.729, 6.304, 3.168]], "P": [[0.423, 12.579, 12.129], [0.021, 8.81, 0.815], [7.558, 1.037, 6.726], [11.433, 5.206, 1.987], [8.347, 4.511, 9.876], [9.393, 5.669, 1.388], [10.67, 12.615, 7.394], [9.174, 8.02, 4.32]], "Se": [[2.831, 1.403, 5.712], [10.672, 13.98, 3.864], [0.3, 3.67, 6.876], [5.438, 11.581, 1.061], [8.048, 11.655, 4.079], [10.819, 1.997, 0.641], [6.203, 1.985, 5.166], [11.45, 0.176, 10.805], [3.315, 8.192, 1.919], [5.357, 2.82, 12.118], [3.422, 6.249, 11.559], [7.02, 5.821, 6.632], [7.063, 8.248, 1.595], [1.197, 1.109, 9.468], [13.811, 0.17, 2.295], [3.17, 10.077, 12.528], [7.549, 8.289, 9.314], [13.019, 7.855, 4.523], [0.313, 6.703, 14.184], [11.382, 1.959, 7.219], [14.041, 13.768, 5.984], [13.875, 8.366, 8.453], [4.276, 12.846, 4.213], [1.914, 11.478, 8.905], [9.302, 3.42, 4.124], [7.995, 12.649, 9.592], [7.539, 6.404, 12.721], [0.914, 3.889, 3.004], [4.674, 13.284, 11.33], [1.56, 11.777, 1.526], [11.616, 10.656, 10.303]], "Te": [[14.127, 4.92, 10.597], [5.489, 8.906, 4.57], [0.448, 3.139, 13.666], [8.015, 10.249, 12.862], [11.419, 11.943, 0.092], [10.955, 10.318, 6.469], [4.815, 2.97, 8.653], [10.412, 3.271, 10.552], [10.254, 9.445, 2.576], [8.394, 0.506, 12.901], [3.525, 1.189, 1.108], [3.732, 5.342, 5.104], [5.015, 12.245, 7.339], [11.095, 7.488, 11.846], [4.758, 4.823, 1.193], [10.907, 6.384, 7.642], [3.73, 8.182, 8.428], [6.897, 1.026, 0.959], [1.685, 9.891, 5.359]]}}, "run_times": ["melt and quench on a learned NEP in LAMMPS, and an anneal on PET-MAD-S 1.6, 6 runs (100 atoms): 801 to 1,204 s each on 4 vCPUs (AMD EPYC, Intel Xeon).", "r²SCAN+rVV10 relaxation in VASP, 6 runs (100 atoms): 585 to 1,560 s each on 16 vCPUs (AMD EPYC, Intel Xeon).", "r²SCAN response to a field in VASP, 4 runs (100 atoms): 2,159 to 3,506 s each on 16 vCPUs (AMD EPYC).", "r²SCAN+rVV10 force constants in VASP, 4 runs (100 atoms): 469 to 1,951 s each on 16 vCPUs (AMD EPYC, Intel Xeon).", "r²SCAN+rVV10 elastic constants in VASP, 6 runs (100 atoms): 860 to 1,303 s each on 16 vCPUs (AMD EPYC, Intel Xeon).", "HSE06 levels in VASP, 4 runs (100 atoms): 150 to 313 s each on 16 vCPUs (AMD EPYC, Intel Xeon).", "r²SCAN optical spectrum in VASP, 4 runs (100 atoms): 350 to 561 s each on 16 vCPUs (AMD EPYC, Intel Xeon)."]}